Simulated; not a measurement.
{"formula": "Ag2FeSnSe4", "space_group": "Pmn2_1", "property": "relaxed structure and formation energy", "method": {"name": "r²SCAN+rVV10", "program": "dft", "known_error": "On compounds with a large volume per atom in our tests, it missed measured formation enthalpies by 0.06 eV per atom and volumes by 1.7% on average. Its competing phases and elements may have used any of our builds. Put on one zero, their energies agreed within 0.13 meV per atom in nine of ten, but about one magnetic run in fifty ended in another state."}, "notes": ["A learned potential took the relaxation's first steps, and DFT finished it. No distortion of lower symmetry was looked for, except any that an order of spins or orbitals brings, so the crystal may be unstable against one.", "The values with spin–orbit coupling rest on a further run, with no atom moved and the spins started along c. All the others leave it out.", "The hull is built from a list of measured and predicted phases of these elements, in the same method. Most of those were relaxed by a learned potential and then loosely by DFT, which in a few left the potential's cell as it was.", "In our tests the cohesive energies of 22 transition metals missed by 0.4 eV per atom on average, and a compound carries its elements' errors in proportion.", "A label such as Se1 counts that element's sites, in the structure's order.", "Our list of phases has no other structure of this formula, so none was compared.", "Its gap is called direct or indirect in the zone of the magnetic cell, which is twice as large as the crystal's primitive cell and folds its bands.", "r²SCAN+rVV10 can choose the wrong magnetic order, or give one to a crystal that really has none."], "caution": "Some of these results are doubtful; see the notes after them.", "values": {"formation_energy_eV_per_atom": -0.282, "energy_above_hull_meV_per_atom": 46, "cohesive_energy_eV_per_atom": 3.47, "band_gap_eV": 0.25, "gap_is_direct": false, "least_direct_gap_eV": 0.4, "density_g_per_cm3": 5.67, "volume_Å3_per_atom": 25.85, "magnetic_order": "antiferromagnetic", "kind_of_order_is_decided_in_this_method": true, "net_moment_μB_per_formula_unit": 0.0, "formation_energy_with_spin_orbit_eV_per_atom": -0.279, "band_gap_with_spin_orbit_eV": 0.25, "dimensions_of_bonding": 3, "is_polar": true, "nearest_neighbours_Å": {"Fe–Se": 2.4, "Sn–Se": 2.56, "Ag–Se": 2.61}, "neighbours": {"Ag": "4 Se at 2.61 to 2.65 Å [AgSe₄ tetrahedron, angles 101 to 117°]", "Fe": "4 Se (1 at 2.40 and 3 at 2.43 Å) [FeSe₄ tetrahedron]", "Sn": "4 Se (1 at 2.56 and 3 at 2.58 Å) [SnSe₄ tetrahedron]", "Se1": "1 Fe at 2.43 Å, 1 Sn at 2.56 Å and 2 Ag at 2.63 Å", "Se2": "1 Fe at 2.40 Å, 1 Sn at 2.58 Å and 2 Ag at 2.64 Å", "Se3": "1 Fe at 2.43 Å, 1 Sn at 2.58 Å and 2 Ag at 2.61 and 2.65 Å"}, "lowest_mixture_of_other_formulas": [{"formula": "AgFeSe2", "space_group": "Ibam", "share_of_atoms": 0.5, "formation_energy_eV_per_atom": -0.3, "structure_is_from": "our own calculations"}, {"formula": "AgSnSe2", "space_group": "R-3m", "share_of_atoms": 0.5, "formation_energy_eV_per_atom": -0.357, "structure_is_from": "the Materials Project"}], "energy_above_that_mixture_meV_per_atom": 46}, "measured": ["Measured on Ag2FeSnSe4 (phase not stated): formation enthalpy -252.4 kJ/mol (298 K, second of two phase regions, EMF of galvanic cells).", "Measured on Ag2FeSnSe4 (phase not stated): formation enthalpy -0.3262 eV/atom (298 K, first of two phase regions, EMF of galvanic cells).", "Measured on Ag2FeSnSe4 (phase not stated): formation enthalpy -251.8 kJ/mol (298 K, first of two phase regions, EMF of galvanic cells)."], "structure": {"cell": {"a": 8.157, "b": 7.322, "c": 6.925}, "sites": [["Ag", "4b", 0.2475, 0.1789, 0], ["Fe", "2a", 0, 0.3353, 0.4763], ["Sn", "2a", 0, 0.6601, 0.9833], ["Se", "2a", 0, 0.3426, 0.8276], ["Se", "2a", 0, 0.6421, 0.3548], ["Se", "4b", 0.2411, 0.1638, 0.3758]], "relaxed_in": "r²SCAN+rVV10", "before_relaxation": {"source": "a calculated one from the Materials Cloud three-dimensional crystals database, as copied in the data set Massive Atomic Diversity", "space_group": "Pmn2_1", "cell": {"a": 8.151, "b": 7.245, "c": 6.858}, "sites": [["Ag", "4b", 0.2485, 0.1806, 0], ["Fe", "2a", 0, 0.3291, 0.4826], ["Sn", "2a", 0, 0.6633, 0.9878], ["Se", "2a", 0, 0.3366, 0.8283], ["Se", "2a", 0, 0.6362, 0.37], ["Se", "4b", 0.233, 0.1608, 0.3761]]}}, "notes_on_the_results": {"notes": ["Through its 4 Se, Ag shares corners with 4 Ag (Ag–Se–Ag 100 to 111°), 4 Fe and 4 Sn. Through its 4 Se, Fe shares corners with 8 Ag and 4 Sn. Through its 4 Se, Sn shares corners with 8 Ag and 4 Fe.", "The formation energy is relative to fcc Ag, ferromagnetic bcc Fe, grey Sn and trigonal Se.", "Calculated moments can open a gap as narrow as this crystal's in one that is really a metal, as r²SCAN's do in TaSe₂, though a real gap may also be wider."]}, "run_times": {"relaxation_and_ground_state": ["r²SCAN+rVV10 single point, 4 runs (16 atoms): from 27 s (48 k-points, light settings) to 2.2 min (128 k-points, spin-polarised) on 4 vCPUs, summing to 4.7 min.", "r²SCAN+rVV10 single point, 11 runs (spin-polarised): from 12 s (16 atoms, 48 k-points, light settings) to 47 s (32 atoms, 48 k-points) on 16 vCPUs (AMD EPYC), summing to 5.2 min.", "r²SCAN+rVV10 relaxation (16 atoms, 96 k-points, spin-polarised, 6 steps): 5.3 min on 4 vCPUs (Intel Xeon Platinum 8259CL).", "r²SCAN+rVV10 single point with band energies, 4 runs (32 atoms, spin-polarised): from 53 s (18 k-points, bands at 12 k-points) to 2.0 min (48 k-points, bands at 55 k-points) on 16 vCPUs (AMD EPYC), summing to 5.2 min.", "r²SCAN+rVV10+SOC single point with band energies (32 atoms, 18 k-points, bands at 12 k-points): 22 min on 16 vCPUs (AMD EPYC).", "Together these used 9.3 vCPU-hours."]}}